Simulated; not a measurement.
{"formula": "Ba2NbO3N", "space_group": "Immm", "property": "band gap", "method": {"name": "HSE06, without phonons or spin–orbit coupling, but for the values that name the coupling", "program": "dft", "known_error": "In our tests on 150 semiconductors to which it gave 1 to 4 eV, HSE06 missed the measured gap by 0.3 eV on average, and was up to about 1 eV too narrow in ionic ones."}, "caution": "The crystal's structure or ground state is in some doubt; see the notes after the results.", "values": {"band_gap_eV": 1.28, "gap_type": "direct", "valence_top_at": "Γ", "conduction_bottom_at": "Γ", "least_direct_gap_eV": 1.28, "band_gap_with_spin_orbit_eV": 1.28}, "structure": {"cell": {"a": 4.102, "b": 4.116, "c": 13.481}, "sites": [["Ba", "4i", 0, 0, 0.3546], ["Nb", "2a", 0, 0, 0], ["O", "2b", 0, 0.5, 0.5], ["O", "4i", 0, 0, 0.1511], ["N", "2d", 0.5, 0, 0.5]], "relaxed_in": "r²SCAN", "starting_structure": "a calculated one from the Alexandria database"}, "ground_state": {"method": "r²SCAN", "program": "dft", "energy_above_hull_meV_per_atom": 44, "band_gap_eV": 0.57, "magnetic_order": "none"}, "notes_on_the_results": {"notes": ["Spin–orbit coupling doesn't change the gap in r²SCAN on this structure, and so is taken not to change HSE06's.", "The remaining notes are on the crystal's structure and ground state.", "The crystal lies 44 meV per atom above another structure of this formula, one from OQMD in space group Cmcm."]}, "run_times": {"this_property": ["HSE06 single point with band energies (7 atoms, 147 k-points, bands at 2 k-points): 14 s on 16 vCPUs (AMD EPYC).", "r²SCAN+SOC single point with band energies (7 atoms, 147 k-points, with a search for the band edges over many further k-points): 13 s on 16 vCPUs (AMD EPYC).", "Together these used 7.2 vCPU-minutes.", "Of these, the runs added for a study of the band edges with spin–orbit coupling (methods run: r²SCAN+SOC) used 3.5 vCPU-minutes.", "A calculation may also rest on runs that weren't added for it."]}}